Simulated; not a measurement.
{"material": "amorphous Ta₅₁Si₂₉La₁₅Hf₅ oxide", "family": "amorphous high-κ oxides", "design": {"base": "Ta", "second": "Si", "second_percent": 29, "third": "Hf", "third_percent": 5, "fourth": "La", "fourth_percent": 15, "nitrogen": 0}, "nominal_atomic_percent": {"Hf": 1.57, "La": 4.72, "O": 68.55, "Si": 9.12, "Ta": 16.04}, "method": "One cell of this glass, which learned potentials quenched from the melt and DFT then relaxed. One cell's values scatter about the glass's. Springs kept the hot anions from pairing. So fast a quench leaves more disorder than a real glass has, and the composition may really crystallise or unmix. VASP then calculated the cells in r²SCAN+rVV10 at one k-point, without spin. A cell counts as relaxed if no force is over 0.15 eV/Å. A learned potential proposes how the ions follow a strain or a field, and directions in which it slides are pinned. That can leave one cell's modulus a fifth too high. The moduli are Voigt's averages, an upper bound. Neighbours are counted within 1.32 times the cation's usual distance to its three nearest anions, and their means are over the cations. The mean bond length averages each kind of bond's median. The formation energy is from the elements' crystals and molecules, whose runs had their own cutoff and k-meshes, with no correction. The electrons' responses are plain r²SCAN's. The spectrum is of independent electrons on a finer mesh, with the empty bands raised by HSE06's shift. Tauc's line is fitted where α is 30,000 to 200,000 per cm, and no gap is given where it ends well below the cells' lowest transitions. The index is at 633 nm, from ε∞ in a finite field, with that spectrum's dispersion.", "check_against_measurements": {"summary": "Against measurements on dense films and bulk glasses of oxides and oxynitrides, this method's mean error, and its root-mean-square error in a change, were: density 1% low and 5% (45 cases); Young's modulus 18% low and 21% (29 cases); index 1% high and 3% (34 cases); dielectric constant κ 3% low and 37% (76 cases); Tauc gap 13% low and 23% (31 cases, and 1 with no value). Over amorphous materials of all sorts, they were 1% high and 2% for 50 bond lengths, and 1% high and 13% for 53 coordination numbers. No formation energy or thermal conductivity was compared.", "properties": {"density": {"bar": "met", "least_change_taken_as_resolved": "12%"}, "Young's modulus": {"bar": "missed, with an error in a change of 21% (23% among films), against a bar of 11% and 64% for predicting no change", "least_change_taken_as_resolved": "26%"}, "refractive index": {"bar": "missed, with an error in a change of 4.1% among films, against a bar of 3.5% and 19% for predicting no change", "least_change_taken_as_resolved": "7%"}, "dielectric constant κ": {"bar": "missed, with an error in a change of 37% (45% among films), against a bar of 15% and 90% for predicting no change", "least_change_taken_as_resolved": "57%"}, "Tauc gap": {"bar": "missed, with an error in a change of 23%, against a bar of 9% and 39% for predicting no change", "least_change_taken_as_resolved": "26%"}, "mean bond length": {"bar": "missed, with an error in a change of 2.7% among films, against a bar of 2% and 22% for predicting no change", "least_change_taken_as_resolved": "4%"}, "mean coordination number": {"bar": "missed, with an error in a change of 13% (15% among films), against a bar of 10% and 69% for predicting no change", "least_change_taken_as_resolved": "17%"}}}, "atoms_in_the_cell": {"Hf": 2, "La": 5, "O": 67, "Si": 9, "Ta": 15}, "density_g_per_cm3": 6.186, "youngs_modulus_gpa": 87.313, "mean_coordination": 5.419, "mean_bond_length_angstrom": 2.04, "formation_energy_ev_per_atom": -3.174, "bulk_modulus_gpa": 67.283, "shear_modulus_gpa": 34.008, "failures": [], "structure_from_the_learned_potential": {"cubic_cell_side_angstrom": 11.15, "positions_angstrom": {"Hf": [[5.317, 6.907, 11.074], [0.018, 2.945, 7.243]], "La": [[4.768, 3.187, 5.738], [6.425, 9.79, 8.484], [10.394, 2.183, 10.844], [10.552, 8.158, 3.323], [6.683, 2.346, 0.211]], "O": [[6.785, 7.65, 10.049], [7.203, 4.795, 2.412], [1.082, 4.59, 2.737], [3.357, 4.738, 1.147], [9.711, 5.394, 2.399], [6.963, 5.155, 5.266], [0.587, 2.235, 5.477], [7.514, 10.36, 10.432], [8.679, 3.337, 0.944], [1.502, 8.941, 4.19], [7.716, 1.058, 7.331], [4.125, 2.506, 10.987], [2.031, 10.456, 7.313], [0.516, 1.344, 8.415], [3.777, 3.201, 8.611], [10.559, 6.288, 9.634], [6.776, 10.247, 6.136], [4.376, 1.039, 3.382], [4.039, 9.313, 2.9], [2.669, 0.287, 9.94], [5.768, 0.947, 9.655], [2.742, 3.27, 4.223], [3.829, 8.339, 0.092], [11.011, 3.78, 9.144], [8.968, 8.814, 5.62], [6.189, 1.659, 5.311], [11.147, 4.63, 0.397], [9.035, 0.66, 1.092], [2.852, 7.086, 5.946], [5.551, 4.781, 10.877], [0.457, 7.003, 1.693], [6.698, 3.601, 7.519], [6.768, 7.551, 6.712], [0.984, 4.674, 6.796], [7.794, 7.287, 3.828], [9.531, 8.29, 10.906], [6.727, 9.944, 3.579], [0.346, 6.529, 4.681], [0.584, 1.433, 1.287], [1.834, 7.047, 8.176], [1.685, 0.786, 3.551], [4.858, 5.602, 7.12], [10.45, 10.914, 10.128], [8.298, 5.824, 0.167], [2.987, 1.272, 5.766], [3.844, 9.797, 5.561], [4.094, 6.173, 9.535], [8.665, 9.419, 1.931], [1.969, 4.92, 9.997], [5.642, 6.866, 1.881], [8.45, 0.572, 4.639], [1.487, 9.35, 9.949], [10.61, 9.864, 7.524], [8.114, 5.78, 8.358], [6.793, 0.767, 2.067], [2.958, 6.659, 3.3], [10.502, 10.822, 3.003], [4.308, 10.939, 0.775], [4.385, 8.643, 8.242], [1.54, 10.155, 1.553], [4.376, 0.392, 7.615], [4.779, 4.781, 3.826], [9.25, 3.094, 7.087], [8.184, 2.458, 9.51], [8.629, 8.486, 8.374], [10.523, 7.288, 7.054], [5.369, 7.596, 4.533]], "Si": [[0.089, 5.469, 1.812], [7.297, 0.631, 5.799], [8.508, 4.839, 1.459], [7.95, 2.594, 7.924], [0.36, 5.046, 9.995], [9.632, 8.628, 7.102], [1.917, 1.905, 4.659], [3.315, 10.981, 6.498], [0.743, 0.267, 2.35]], "Ta": [[8.734, 6.923, 9.804], [6.232, 6.061, 3.457], [4.055, 1.423, 9.305], [2.775, 9.872, 0.146], [9.097, 10.082, 0.05], [7.002, 8.565, 5.012], [5.118, 10.876, 2.527], [0.94, 6.468, 6.398], [2.953, 4.858, 2.948], [3.639, 7.048, 7.847], [3.199, 8.385, 4.31], [0.729, 10.612, 8.692], [8.422, 11.089, 2.808], [3.751, 4.311, 10.37], [6.759, 5.62, 7.025]]}}, "structure_relaxed_by_dft": {"cubic_cell_side_angstrom": 11.097, "positions_angstrom": {"Hf": [[5.303, 6.821, 11.032], [0.014, 2.94, 7.199]], "La": [[4.683, 3.209, 5.845], [6.371, 9.753, 8.455], [10.4, 2.194, 10.781], [10.473, 8.115, 3.284], [6.696, 2.455, 0.212]], "O": [[6.739, 7.592, 9.971], [7.222, 4.754, 2.413], [1.102, 4.537, 2.697], [3.388, 4.763, 1.127], [9.715, 5.469, 2.381], [7.002, 5.174, 5.253], [0.598, 2.182, 5.466], [7.474, 10.252, 10.402], [8.739, 3.333, 0.979], [1.48, 8.878, 4.214], [7.631, 1.076, 7.31], [4.037, 2.452, 11.014], [2.008, 10.343, 7.245], [0.58, 1.388, 8.404], [3.781, 3.077, 8.609], [10.537, 6.339, 9.55], [6.703, 10.228, 6.103], [4.269, 1.05, 3.201], [3.98, 9.27, 2.819], [2.549, 0.168, 9.878], [5.783, 0.94, 9.677], [2.737, 3.229, 4.226], [3.749, 8.161, 0.104], [10.909, 3.818, 9.065], [8.885, 8.824, 5.592], [6.065, 1.662, 5.287], [0.008, 4.667, 0.369], [8.985, 0.689, 1.076], [2.848, 7.075, 5.922], [5.561, 4.697, 10.81], [0.558, 7.013, 1.685], [6.647, 3.613, 7.511], [6.68, 7.567, 6.706], [1.009, 4.644, 6.731], [7.762, 7.291, 3.814], [9.494, 8.239, 10.933], [6.65, 9.932, 3.536], [0.32, 6.445, 4.617], [0.639, 1.44, 1.293], [1.832, 6.93, 8.165], [1.68, 0.706, 3.571], [4.824, 5.561, 7.06], [10.405, 10.881, 10.078], [8.265, 5.789, 0.151], [3.016, 1.234, 5.755], [3.882, 9.729, 5.536], [4.107, 6.075, 9.479], [8.592, 9.392, 1.95], [1.963, 4.862, 9.915], [5.661, 6.82, 1.874], [8.371, 0.619, 4.624], [1.386, 9.199, 9.884], [10.515, 9.955, 7.455], [8.139, 5.773, 8.287], [6.727, 0.782, 2.0], [2.958, 6.599, 3.314], [10.413, 10.804, 2.994], [4.244, 10.806, 0.619], [4.313, 8.62, 8.294], [1.445, 10.048, 1.551], [4.351, 0.331, 7.664], [4.791, 4.736, 3.828], [9.191, 3.079, 7.006], [8.181, 2.483, 9.469], [8.615, 8.476, 8.339], [10.55, 7.371, 6.978], [5.326, 7.557, 4.499]], "Si": [[0.156, 5.483, 1.79], [7.206, 0.671, 5.773], [8.53, 4.845, 1.461], [7.909, 2.609, 7.886], [0.358, 5.072, 9.907], [9.603, 8.67, 7.055], [1.93, 1.849, 4.652], [3.327, 10.89, 6.502], [0.733, 0.256, 2.347]], "Ta": [[8.701, 6.937, 9.753], [6.244, 6.013, 3.463], [4.027, 1.321, 9.405], [2.669, 9.684, 0.134], [9.069, 10.05, 0.07], [6.925, 8.569, 4.99], [5.056, 10.831, 2.394], [0.961, 6.445, 6.319], [2.97, 4.799, 2.943], [3.628, 7.006, 7.827], [3.199, 8.348, 4.274], [0.744, 10.584, 8.658], [8.352, 11.076, 2.798], [3.725, 4.251, 10.312], [6.748, 5.629, 7.008]]}}, "run_times": ["melt and quench on the learned potential PET-MAD-S 1.6 (with VASP's single points, to correct its pressure), 6 runs (98 to 102 atoms): 4,115 to 10,899 s each on 4 vCPUs (AMD EPYC, Intel Xeon).", "r²SCAN+rVV10 relaxation in VASP, 6 runs (98 to 102 atoms): 967 to 5,225 s each on 16 vCPUs (AMD EPYC).", "r²SCAN response to a field in VASP, 4 runs (99 to 102 atoms): 1,750 to 3,023 s each on 16 vCPUs (AMD EPYC, Intel Xeon).", "r²SCAN response to a field in VASP (again, by damped steps, as the Born charges had missed their sum rule), 3 runs (99 to 101 atoms): 2,277 to 6,502 s each on 16 vCPUs (AMD EPYC, Intel Xeon).", "r²SCAN+rVV10 force constants in VASP, 4 runs (99 to 102 atoms): 816 to 1,324 s each on 16 vCPUs (AMD EPYC, Intel Xeon).", "r²SCAN+rVV10 elastic constants in VASP, 6 runs (98 to 102 atoms): 1,120 to 1,623 s each on 16 vCPUs (AMD EPYC, Intel Xeon).", "HSE06 levels in VASP, 4 runs (99 to 102 atoms): 358 to 509 s each on 16 vCPUs (AMD EPYC).", "r²SCAN optical spectrum in VASP, 4 runs (99 to 102 atoms): 691 to 985 s each on 16 vCPUs (AMD EPYC)."]}